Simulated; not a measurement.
{"formula": "Ni2IrCu", "space_group": "Pmm2", "property": "magnetic ground state among collinear orders", "method": {"name": "r²SCAN", "program": "dft", "known_error": "On metals of V to Ni other than oxides and halides in our tests, it told rightly whether a magnet has a net moment or is an antiferromagnet in 82 of 96, made strong magnets' net moments 14% too large on average, and gave moments to 13 of 22 that have no magnetic order. Its competing phases and elements may have used any of our builds. Put on one zero, their energies agreed within 0.13 meV per atom in nine of ten, but about one magnetic run in fifty ended in another state."}, "notes": ["The moments are spins alone, and a site's is that within a sphere whose radius is about 0.4 of its atom's shortest bond.", "A label such as Ni1 counts that element's sites, in the structure's order.", "The values with spin–orbit coupling rest on a further run, with no atom moved and the spins started along c. All the others leave it out.", "Moments that are too large can reverse the polarisation's sign, as they do in iron.", "In our tests r²SCAN made most magnetic metals' net moments too large, a few by over half. A weak moment can be several times too large, and even a large one may not be real."], "caution": "Some of these results are doubtful; see the notes after them.", "structure": {"cell": {"a": 2.575, "b": 4.167, "c": 4.409}, "sites": [["Ni", "1a", 0, 0, 0], ["Ni", "1b", 0, 0.5, 0.3355], ["Ir", "1c", 0.5, 0, 0.4964], ["Cu", "1d", 0.5, 0.5, 0.8455]], "relaxed_in": "r²SCAN", "starting_structure": "a calculated one from the Alexandria database"}, "values": {"magnetic_order": "ferromagnetic", "kind_of_order_is_decided_in_this_method": true, "net_moment_μB_per_formula_unit": 1.46, "magnetisation_T": 0.36, "site_moments_μB": {"Ni1": 0.4, "Ni2": 0.68, "Ir": 0.43, "Cu": 0.03}, "spin_polarisation_at_fermi_level_percent": -39, "with_spin_orbit": {"sizes_of_spin_moments_μB": {"Ni": {"from": 0.39, "to": 0.64}, "Ir": 0.39}, "net_spin_moment_μB_per_formula_unit": 1.37}, "without_it_on_the_same_k_points": {"sizes_of_spin_moments_μB": {"Ni": {"from": 0.42, "to": 0.69}, "Ir": 0.45}, "net_spin_moment_μB_per_formula_unit": 1.5}, "list_of_orders": [{"order": "parallel spins", "energy_meV_per_magnetic_atom": 0}, {"order": "spins opposed in all of the Ir–Ni1 pairs at 2.57 Å, none of the Ni1–Ni1 pairs at 2.57 Å, none of the Ni2–Ni2 pairs at 2.57 Å, none at 4.17 Å and all at 4.41 Å (0.3 μB on Ir)", "energy_meV_per_magnetic_atom": 6.1}, {"order": "spins opposed in all of the Ni2–Ni2 pairs at 2.57 Å, all at 4.17 Å and all at 4.41 Å (0.5 μB on only half of the Ni and no moment on Ir)", "energy_meV_per_magnetic_atom": 7.3}]}, "ground_state": {"method": "r²SCAN", "program": "dft", "energy_above_hull_meV_per_atom": 68}, "notes_on_the_results": {"notes": ["By their coarse meshes of k-points, the list's energies can be several meV off.", "The polarisation is averaged over about 0.1 eV, and is negative since it favours the minority spin.", "This is the lowest state found from 19 collinear starts. The list's distances and energies, per Ni or Ir atom, are from rougher runs with fewer k-points, on the structure relaxed from parallel spins. With the two compared states relaxed and with the full k-points, the best other state lies 6.5 meV per Ni or Ir atom higher. The list leaves out further states, from +10.2 up."]}}